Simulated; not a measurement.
{"formula": "RbPSe6", "space_group": "Pca2_1", "property": "relaxed structure and ground state", "method": {"name": "PBEsol", "program": "dft", "in_general": "The crystal is relaxed with density functional theory in a plane-wave PAW code, using PBEsol, a GGA functional, with spin. DFT starts from a learned potential's guess (PET-MAD or PET-OMat) where that lies near the starting structure, and from the starting structure too where the guess goes far. A few collinear magnetic orders are tried wherever a moment survives, and the relaxation keeps the starting symmetry unless such an order lowers it. All this is at 0 K, for perfectly ordered crystals, without zero-point energy, spin–orbit coupling, a Hubbard U or long-range dispersion forces."}, "values": {"volume_Å3_per_atom": 28.16, "density_g_per_cm3": 4.35, "formation_energy_eV_per_atom": -0.335, "band_gap_eV": 1.72, "least_direct_gap_eV": 1.78, "magnetic_order": "none"}, "structure": {"cell": {"a": 11.863, "b": 6.78, "c": 11.202}, "sites": [["Rb", "4a", 0.13, 0.1843, 0], ["P", "4a", 0.1693, 0.773, 0.3131], ["Se", "4a", 0.089, 0.6749, 0.1351], ["Se", "4a", 0.1002, 0.2627, 0.6878], ["Se", "4a", 0.1235, 0.0798, 0.3462], ["Se", "4a", 0.1292, 0.9346, 0.6051], ["Se", "4a", 0.1386, 0.5638, 0.4576], ["Se", "4a", 0.1432, 0.7411, 0.7847]], "relaxed_in": "PBEsol", "starting_structure": "a measured one from the Crystallography Open Database", "before_relaxation": {"space_group": "Pca2_1", "cell": {"a": 11.776, "b": 6.858, "c": 11.46}, "sites": [["Rb", "4a", 0.1322, 0.19, 0], ["P", "4a", 0.166, 0.7753, 0.3067], ["Se", "4a", 0.0851, 0.679, 0.1334], ["Se", "4a", 0.103, 0.256, 0.6888], ["Se", "4a", 0.126, 0.0779, 0.3351], ["Se", "4a", 0.1291, 0.9362, 0.6114], ["Se", "4a", 0.1344, 0.5654, 0.4426], ["Se", "4a", 0.1461, 0.7378, 0.7781]]}}, "measured": ["Measured at an unlisted temperature: a = 11.776 Å, b = 6.858 Å and c = 11.460 Å (Chung et al., Inorganic Chemistry, 2004; COD 4310931). The relaxed volume is 2.6% smaller. In the measured cell, the relaxed fractional coordinates put every atom within 0.14 Å of its measured place. One Se atom's nearest Se in the measured crystal lies at 2.35 Å, and in the relaxed one those two lie 2.41 Å apart. Either the calculation or the measurement may be at fault, since published coordinates are often much less sure than the cell."], "notes_on_the_results": {"notes": ["Relaxed RbPSe₆: space group Pca2_1, 32 atoms in the primitive cell, 28.16 Å³ per atom, 4.35 g/cm³", "Neighbours: Rb has 12 Se at 3.39 to 3.94 Å [3 more Se at 4.48 to 4.59 Å]. P has 4 Se (2 at 2.18, 1 at 2.26 and 1 at 2.31 Å). Se1 has 1 P at 2.31 Å, 1 Se at 2.36 Å (P–Se–Se 97°) and 2 Rb at 3.69 and 3.80 Å. Se2 and Se4 have 2 Se at 2.36 to 2.43 Å (101 to 102° apart) and 2 Rb at 3.39 to 3.87 Å. Se3 has 1 P at 2.18 Å and 3 Rb (1 at 3.47, 1 at 3.90 and 1 at 3.94 Å). Se5 has 1 P at 2.18 Å and 2 Rb at 3.65 and 3.79 Å. Se6 has 1 P at 2.26 Å, 1 Se at 2.41 Å (P–Se–Se 98°) and 1 Rb at 3.86 Å. The shortest Rb–P distance is 4.13 Å.", "Formation energy: −0.335 eV per atom, from bcc Rb (space group Im-3m), black P (space group Cmce; measured enthalpies usually start from red P or else from white P, which lies higher) and trigonal Se (space group P3_121).", "Magnetism: no moments survive from a start with parallel spins.", "Band gap (PBEsol): 1.72 eV, indirect, from a point near k = (0.5, 0.07, 0.44) to a point near k = (0.29, 0.21, 0). The least direct gap is 1.78 eV, at a point near k = (0.33, 0.14, 0.05). Here k is in the reciprocal axes of the conventional cell."]}, "run_times": {"this_calculation": ["The learned potential PET-MAD, first guess at the structure, which DFT may not use (32 atoms): 13 s on 4 vCPUs (AMD EPYC).", "PBEsol single point (32 atoms, 12 k-points, spin-polarised): 54 s on 4 vCPUs (AMD EPYC).", "PBEsol single point (32 atoms, 54 k-points): 19 s on 16 vCPUs (AMD EPYC).", "PBEsol relaxation (32 atoms, 12 k-points, 12 steps): 61 s on 16 vCPUs (AMD EPYC).", "PBEsol single point with band energies, 4 runs (32 atoms, 12 k-points): from 18 s (bands at 20 k-points) to 48 s (bands at 60 k-points) on 16 vCPUs (AMD EPYC), summing to 2.6 min.", "Together these used 68 vCPU-minutes."]}}